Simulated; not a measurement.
{"formula": "NaTlMg2Cl8", "space_group": "P2/m", "property": "spin–orbit splittings at the band edges", "method": {"name": "r²SCAN with spin–orbit coupling", "program": "dft", "known_error": "In our tests on 11 semiconductors with no atom heavier than tellurium, r²SCAN's split-off energies were typically 5% under the measured ones (in Carrier and Wei, arXiv:cond-mat/0403409), while its gaps are usually too narrow, and its spin splittings have had only one test against measurement (Sakano et al., arXiv:1205.3005)."}, "notes": ["The bands, and so the gap, were made self-consistent with spin–orbit coupling, with no atom moved.", "The crystal has an inversion, which with time reversal keeps every level twofold, so no band's spins are split.", "Coordinates of k are in the reciprocal axes of the conventional cell.", "The remaining notes are on the crystal's structure and ground state.", "The gap of a halide in r²SCAN is typically 25 to 35% too narrow, by our tests."], "structure": {"cell": {"a": 5.963, "b": 7.612, "c": 6.297, "beta": 90.78}, "sites": [["Na", "1a", 0, 0, 0], ["Tl", "1b", 0, 0.5, 0], ["Mg", "2l", 0.5, 0.2431, 0.5], ["Cl", "2m", 0.2839, 0, 0.6554], ["Cl", "2n", 0.2735, 0.5, 0.6511], ["Cl", "4o", 0.2462, 0.2591, 0.1685]], "relaxed_in": "r²SCAN", "starting_structure": "a calculated one from the Alexandria database"}, "values": {"r²SCAN_gap_without_the_coupling_eV": 2.13, "r²SCAN_gap_with_the_coupling_eV": 2.14, "valence_top_at": "zone-boundary point k = (0.5, 0.5, 0)", "conduction_bottom_at": "Γ", "valence_spin_splitting_meV": 0, "valence_spin_splitting_coefficient_α_eV_Å": 0, "conduction_spin_splitting_meV": 0, "conduction_spin_splitting_coefficient_α_eV_Å": 0}, "ground_state": {"method": "r²SCAN", "program": "dft", "energy_above_hull_meV_per_atom": 45, "magnetic_order": "none"}, "notes_on_the_results": {"notes": ["Without the coupling, neither edge is a threefold level that lies clear of the other bands, so no split-off energy is given."]}, "run_times": {"this_property": ["r²SCAN+SOC single point with band energies (12 atoms, 36 k-points, with a search for the band edges over many further k-points): 14 s on 16 vCPUs (Intel Xeon)."]}}